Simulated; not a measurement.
{"material": "amorphous W₆₀Zr₂₄B₁₆", "nominal_atomic_percent": {"B": 16.0, "W": 60.0, "Zr": 24.0}, "how_its_cells_were_made": "The learned potential PET-MAD-S 1.6 cooled 6 melts of about 100 atoms (starting temperature 4500 K) at 120 K/ps, with its pressure corrected to DFT's, to 45% of their starting temperature, and then to 300 K in a few ps. VASP, in r²SCAN at one k-point, without spin, then relaxed each glass's atoms and volume at 0 K. So fast a quench leaves more disorder than a real glass has, and the composition may really crystallise or unmix.", "cell": "Number 1 of 6. One cell's values scatter about the glass's.", "atoms_in_the_cell": {"B": 16, "W": 60, "Zr": 24}, "structure": {"method": "A learned potential's quench, relaxed in r²SCAN by VASP.", "cubic_cell_side_angstrom": 11.76, "positions_angstrom": {"B": [[1.99, 1.11, 10.44], [9.69, 2.71, 9.7], [4.53, 11.54, 1.94], [8.9, 6.78, 9.86], [8.1, 6.86, 4.92], [9.34, 3.88, 3.42], [3.1, 4.85, 4.14], [1.0, 9.05, 1.82], [0.29, 1.99, 1.75], [1.7, 10.01, 0.46], [5.82, 1.05, 11.23], [3.11, 4.88, 7.76], [7.65, 9.94, 1.22], [4.19, 1.88, 7.87], [6.65, 3.79, 4.71], [1.95, 7.69, 7.66]], "W": [[3.94, 2.19, 10.38], [10.99, 6.58, 10.79], [4.74, 3.34, 3.8], [11.64, 11.2, 1.62], [4.8, 9.86, 8.71], [7.4, 5.32, 6.51], [5.55, 9.36, 1.32], [8.0, 1.75, 11.24], [0.92, 5.43, 3.94], [3.35, 8.15, 1.19], [5.83, 2.54, 6.36], [7.72, 3.08, 8.59], [7.95, 0.88, 6.87], [11.65, 8.1, 8.78], [11.29, 3.06, 4.47], [11.35, 8.93, 0.08], [4.16, 6.96, 3.55], [6.72, 0.17, 1.35], [6.32, 8.12, 5.93], [9.51, 8.64, 4.59], [5.22, 8.2, 10.72], [7.19, 3.56, 2.2], [9.99, 5.49, 4.89], [0.39, 4.28, 6.75], [7.06, 8.01, 8.94], [6.48, 5.81, 3.78], [2.05, 3.17, 2.85], [1.9, 8.24, 3.75], [8.64, 5.93, 2.6], [2.72, 0.41, 8.41], [11.76, 1.57, 9.12], [6.07, 3.55, 11.13], [7.31, 8.3, 3.06], [10.26, 2.38, 7.25], [2.16, 3.1, 8.73], [9.87, 0.45, 4.88], [2.21, 9.78, 7.82], [2.26, 10.84, 5.45], [8.59, 3.13, 5.49], [9.21, 0.46, 9.35], [9.39, 11.03, 0.23], [0.68, 0.97, 6.48], [1.27, 5.89, 8.7], [6.82, 5.56, 9.58], [0.92, 0.93, 3.76], [7.36, 10.37, 7.97], [3.73, 0.93, 3.72], [2.53, 10.54, 2.52], [6.01, 0.99, 9.03], [8.86, 10.67, 2.9], [2.2, 0.85, 1.05], [3.55, 8.42, 5.89], [6.95, 10.65, 10.73], [7.76, 10.37, 5.38], [4.8, 2.02, 1.38], [2.3, 6.11, 5.99], [11.55, 4.08, 9.99], [11.72, 10.26, 4.14], [4.99, 3.85, 8.42], [10.85, 1.69, 11.55]], "Zr": [[6.77, 1.12, 4.06], [9.46, 9.29, 9.71], [9.0, 7.86, 7.07], [10.59, 10.72, 7.14], [3.88, 11.07, 11.19], [10.9, 7.66, 2.53], [5.06, 10.0, 3.9], [4.78, 5.29, 5.93], [2.27, 8.33, 10.23], [1.43, 6.35, 1.07], [4.93, 11.52, 6.45], [3.7, 5.45, 10.54], [8.86, 4.52, 11.3], [0.49, 10.9, 10.21], [8.36, 7.92, 0.2], [4.36, 7.0, 8.21], [11.04, 4.4, 1.76], [2.69, 2.82, 5.88], [0.14, 7.73, 5.95], [9.48, 1.7, 2.31], [3.99, 4.77, 1.63], [1.65, 3.31, 11.73], [6.2, 6.2, 0.86], [9.76, 5.14, 8.21]]}}, "density": {"method": "The volume that VASP's r²SCAN gave after the learned potential's quench.", "known_error": "Against 31 measured amorphous metals it was 3% high on average, and its root-mean-square error in a change was 9%.", "g_per_cm3": 13.7}, "resistivity": {"method": "Calculated by the Kubo–Greenwood formula, in r²SCAN without spin, by our plane-wave PAW DFT code, at 500 eV on a shifted 3×3×3 mesh. The formula's delta function is broadened to a half-width of 0.1 eV at 1/e of its height. The conductivity is averaged over the axes. The structure is VASP's relaxed one, with no thermal motion, so the temperature enters only by the Fermi function. Spin–orbit coupling, localisation beyond the cell, and a real sample's impurities, voids and surfaces are left out.", "known_error": "It narrowly missed our bar on 93 measured amorphous metals with under 40% of Mn, Fe and Co. It was about 10% low on average, and the root-mean-square error of the logarithm was 26% (32% among films), against 53% for one constant. By a split made afterwards, the 71 that are based on transition metals give 21% against 28%, with 83% of clearly different pairs in the right order, where our bar is 85%. All ten that measure over 300 µΩ cm came out at 0.4 to 0.7 of that. Only one of the 93 held nitrogen, and none was a boride or phosphide of an early transition metal.", "at_300_k_microohm_cm": 155.0, "at_other_broadenings_microohm_cm": {"0.05 eV": 162.0, "0.2 eV": 156.0, "0.4 eV": 153.0}, "notes_on_the_results": {"cautions": ["Among the checked alloys that were calculated at 100 to 200 µΩ cm, one constant did as well as this method (22%), so a small difference from another such alloy may not be real."]}}, "density_of_states": {"method": "Our sums over the same levels, in r²SCAN without spin, by our plane-wave PAW DFT code, each broadened by exp(−x²/s²) with s = 0.15 eV, and counting both spins.", "known_error": "It wasn't checked against measurements. A measured Sommerfeld coefficient is larger than the bare one, by the electrons' coupling to vibrations and spins.", "at_the_fermi_level_per_ev_and_atom": 0.66}, "run_times": ["r²SCAN ground state and Kubo–Greenwood sums in our DFT code (100 atoms): 257 s on 16 vCPUs (AMD EPYC)."]}